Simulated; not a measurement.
{"formula": "HgVBr3", "space_group": "P-1", "property": "relaxed structure and formation energy", "method": {"name": "r²SCAN+U+rVV10 (U = 1 eV on V)", "program": "our DFT code", "known_error": "On oxides and halides with a U in our tests, it missed measured formation enthalpies by 0.03 eV per atom and volumes by 2% on average. Its competing phases and elements may have used any of our builds. Put on one zero, their energies agreed within 0.13 meV per atom in nine of ten, but about one magnetic run in fifty ended in another state."}, "notes": ["A learned potential took the relaxation's first steps, and DFT finished it. No distortion of lower symmetry was looked for, except any that an order of spins or orbitals brings, so the crystal may be unstable against one.", "The values with spin–orbit coupling rest on a further run, with no atom moved and the spins started along c. All the others leave it out. In our tests on six compounds, our DFT code and VASP differed by 0.01 eV per atom on average in the coupling's effect on the formation energy.", "The hull is built from a list of measured and predicted phases of these elements, in the same method. Most of those were relaxed by a learned potential and then loosely by DFT, which in a few left the potential's cell as it was.", "The energies of the metals with a U, and of O₂, F₂ and Cl₂, each have a shift that is fitted to measured formation enthalpies.", "A label such as Br1 counts that element's sites, in the structure's order.", "The formation energy is relative to solid Hg, V's fitted energy and solid Br₂.", "Our list of phases has no other structure of this formula, so none was compared.", "r²SCAN+U+rVV10 can choose the wrong magnetic order, or give one to a crystal that really has none.", "With a U, an order of the d orbitals can distort a crystal far more than it really does."], "caution": "Some of these results are doubtful; see the notes after them.", "structure": {"cell": {"a": 6.337, "b": 6.349, "c": 9.579, "alpha": 89.29, "beta": 71.5, "gamma": 61.11}, "sites": [["Hg", "2i", 0.1752, 0.1516, 0.4918], ["V", "2i", 0.1699, 0.6705, 0.0005], ["Br", "2i", 0.0423, 0.4013, 0.1655], ["Br", "2i", 0.2546, 0.9487, 0.8359], ["Br", "2i", 0.3948, 0.696, 0.1657]], "relaxed_in": "r²SCAN+U+rVV10 (U = 1 eV on V)", "before_relaxation": {"source": "a calculated one from the Alexandria database", "space_group": "R-3", "cell": {"a": 6.527, "c": 29.488}, "sites": [["Hg", "6c", 0, 0, 0.1625], ["V", "6c", 0, 0, 0.3333], ["Br", "18f", 0.0001, 0.3655, 0.0497]]}}, "values": {"formation_energy_eV_per_atom": -0.754, "energy_above_hull_meV_per_atom": 169, "band_gap_eV": 0.0, "states_at_fermi_level_per_eV_per_atom": 0.25, "unenhanced_sommerfeld_coefficient_mJ_per_K2_per_mol_of_atoms": 0.59, "density_g_per_cm3": 5.17, "volume_Å3_per_atom": 31.53, "magnetic_order": "ferromagnetic", "kind_of_order_is_decided_in_this_method": false, "net_moment_μB_per_formula_unit": 2.02, "formation_energy_with_spin_orbit_eV_per_atom": -0.734, "band_gap_with_spin_orbit_eV": 0.0, "states_at_fermi_level_with_spin_orbit_per_eV_per_atom": 0.24, "dimensions_of_bonding": 2, "is_polar": false, "nearest_neighbours_Å": {"V–Br": 2.49, "Hg–Hg": 3.54}, "neighbours": {"Hg": "1 Hg at 3.54 Å", "V": "6 Br at 2.49 to 2.58 Å [VBr₆ octahedron, angles 86 to 96°]", "Br1": "2 V at 2.55 and 2.56 Å (94° apart)", "Br2": "2 V at 2.49 and 2.58 Å (93° apart)", "Br3": "2 V at 2.49 and 2.58 Å (92° apart)"}, "shortest_distances_of_other_pairs_Å": {"V–V": 3.66}, "lowest_mixture_of_other_formulas": [{"formula": "VBr2", "space_group": "P-3m1", "share_of_atoms": 0.6, "formation_energy_eV_per_atom": -1.209, "structure_is_from": "the Materials Project"}, {"formula": "HgBr", "space_group": "I4/mmm", "share_of_atoms": 0.4, "formation_energy_eV_per_atom": -0.492, "structure_is_from": "the Materials Project"}], "energy_above_that_mixture_meV_per_atom": 169}, "notes_on_the_results": {"notes": ["The states at the Fermi level are averaged over about 0.1 eV. Its bands overlap so little that this average may be what gives it most of them, so they and the Sommerfeld coefficient are only rough.", "The crystal's relaxation began in space group R-3 with 10 atoms in the primitive cell, and didn't keep that symmetry.", "Through its 6 Br, V shares edges with 3 V. That count leaves out Hg.", "The strongest bonds, judged by their lengths, form layers and single Hg atoms, and the shortest contact between those is Hg–Hg at 3.54 Å. That joins two of one kind of part, and not parts of different kinds.", "The magnetic order is undecided, since the lowest states are too close to rank with confidence.", "Occupations of the d shells' natural orbitals, out of 1 for each spin, with U = 1 eV on V: V, majority 0.99 × 2, 0.38, 0.27, 0.20 and minority 0.25, 0.22, 0.09, 0.06 × 2.", "The electrons with a U may settle in several states, and this is the lowest that a search found in this cell. The orbitals with a U have less symmetry than the starting structure, and the atoms were free to follow.", "It has no gap, as the valence and conduction bands overlap, by at least 0.10 eV.", "With spin–orbit coupling it has no gap, as the valence and conduction bands, of both spins together, overlap by at least 0.08 eV. Without it there is none, as they overlap by at least 0.10 eV. The two overlaps come from different k-points, so a change in them needn't all be the coupling's.", "The crystal comes out as a metal with its U, which suits insulators: a U favours moments, and an order of charges or orbitals that would open a gap can be missed."]}, "run_times": {"relaxation_and_ground_state": ["The learned potential PET-OMat, first guess at the structure, which DFT may not use (10 atoms): 8 s on 4 vCPUs (Intel Xeon).", "Our DFT code, r²SCAN+U+rVV10 single point (10 atoms, 32 k-points, spin-polarised): 71 s on 4 vCPUs (Intel Xeon).", "Our DFT code, r²SCAN+U+rVV10 search for the lowest filling of the orbitals, 3 runs (10 atoms, spin-polarised, light settings): from 62 s (12 k-points) to 7.5 min (16 k-points) on 4 vCPUs (Intel Xeon), summing to 12 min.", "Our DFT code, r²SCAN+U+rVV10 single point, 7 runs (10 atoms, spin-polarised): from 8 s (18 k-points, light settings) to 2.1 min (32 k-points) on 4 vCPUs, summing to 7.0 min.", "Our DFT code, r²SCAN+U+rVV10 single point, 33 runs: from 5 s (10 atoms, 90 k-points, light settings) to 70 s (40 atoms, 30 k-points, spin-polarised, light settings) on 16 vCPUs, summing to 15 min.", "Our DFT code, r²SCAN+U+rVV10 relaxation, 6 runs (spin-polarised): from 58 s (10 atoms, 320 k-points, 2 steps) to 2.9 min (10 atoms, 140 k-points, 11 steps) on 16 vCPUs (Intel Xeon), summing to 11 min.", "Our DFT code, r²SCAN+U+rVV10 single point with band energies, 3 runs (10 atoms, 360 k-points, spin-polarised): from 26 s (bands at 30 k-points) to 2.3 min (bands at 379 k-points) on 16 vCPUs (Intel Xeon), summing to 3.4 min.", "Our DFT code, r²SCAN+U+rVV10 single point with density of states (10 atoms, 75 k-points, 600-point k-mesh for the density of states, spin-polarised): 25 s on 16 vCPUs (Intel Xeon).", "Our DFT code, r²SCAN+U+rVV10+SOC single point with density of states (10 atoms, 75 k-points, 600-point k-mesh for the density of states): 2.8 min on 16 vCPUs (Intel Xeon).", "Our DFT code, r²SCAN+U+rVV10+SOC single point with band energies (10 atoms, 75 k-points, bands at 18 k-points): 48 s on 16 vCPUs (Intel Xeon).", "Together these used 10 vCPU-hours."]}}